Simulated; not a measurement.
{"formula": "Sn3(P2O7)2", "space_group": "P2_1/c", "property": "orbital make-up of the electronic states", "method": {"name": "r²SCAN, with Löwdin's projections of the states", "program": "our DFT code", "known_error": "In our tests on 61 crystals, our DFT code and VASP agreed within 0.05 eV on a centre and 1 point on a share nine times in ten, but another choice of orbitals often changes a share by 10 to 60% of itself, and typically moves a centre by 0.1 eV, or by 0.3 for an early metal's d and 0.7 for a metal's p."}, "notes": ["Our DFT code projects the states on free atoms' orbitals, made orthogonal by Löwdin's method, and our own script averages over energy, so counts and shares are approximate.", "A shell's centre is the mean energy of the middle 80% of its filled states, over all its element's atoms, and its marks are the means around their 10% and 90% points. Its count includes its share of the bonds, so a formally empty shell has one too.", "What a shell has below the lowest energy that is counted, as in the 2s bands of N, O and F, is left out, so its count can be short.", "Energies are from the valence-band top, and states are counted down to −12 eV, or −17 for Sn 5s. A shell may have gaps between its marks, so its centre is a mean and needn't be a level. Weight in a distant band can pull a mark far out, and the centre too.", "The shares of the highest filled and the lowest empty state are means over any states that are degenerate with them. Those within 0.3 eV can differ, since a flatter band nearby can outweigh that state.", "The rest of the states lies in shells that aren't named, such as most elements' outer s, or in no orbital, as between the atoms.", "These states are calculated without spin–orbit coupling, which would split Sn 5p.", "The remaining notes are on the crystal's structure and ground state.", "The gap in r²SCAN is typically 20 to 30% too narrow, by our tests."], "caution": "The crystal's structure or ground state is in some doubt; see the notes after the results.", "structure": {"cell": {"a": 9.184, "b": 8.866, "c": 7.805, "beta": 106.97}, "sites": [["Sn", "2a", 0, 0, 0], ["Sn", "4e", 0.3034, 0.0704, 0.7062], ["P", "4e", 0.1385, 0.6836, 0.8716], ["P", "4e", 0.3341, 0.4701, 0.7855], ["O", "4e", -0.0038, 0.1385, 0.7895], ["O", "4e", 0.1369, 0.6469, 0.4034], ["O", "4e", 0.1489, 0.5944, 1.039], ["O", "4e", 0.1939, 0.0989, 0.1462], ["O", "4e", 0.289, 0.6445, 0.8127], ["O", "4e", 0.3619, 0.1116, 0.4621], ["O", "4e", 0.5318, -0.0291, 0.7878]], "relaxed_in": "r²SCAN", "starting_structure": "a calculated one from the Materials Project"}, "values": {"filled_shells": {"Sn 5s": {"electrons_per_atom": 1.4, "centre_eV": -3.6, "lower_mark_eV": -9.2, "upper_mark_eV": -0.1}, "Sn 5p": {"electrons_per_atom": 0.9, "centre_eV": -4.44, "lower_mark_eV": -8.0, "upper_mark_eV": -0.2}, "P 3p": {"electrons_per_atom": 1.1, "centre_eV": -6.14, "lower_mark_eV": -9.3, "upper_mark_eV": -3.0}, "O 2p": {"electrons_per_atom": 5.0, "centre_eV": -3.74, "lower_mark_eV": -7.8, "upper_mark_eV": -1.5}}, "shares_within_0.3_eV_of_the_valence_band_top_percent": {"Sn 5s": 45, "O 2p": 36, "Sn 5p": 14, "P 3p": 1, "the rest": 4}, "shares_within_0.3_eV_of_the_conduction_band_bottom_percent": {"Sn 5s": 41, "O 2p": 19, "Sn 5p": 14, "P 3p": 5, "the rest": 21}, "shares_of_the_highest_filled_state_percent": {"Sn 5s": 45, "O 2p": 36, "Sn 5p": 15, "P 3p": 1, "the rest": 4}, "shares_of_the_lowest_empty_state_percent": {"Sn 5s": 38, "Sn 5p": 18, "O 2p": 16, "P 3p": 5, "the rest": 23}}, "ground_state": {"method": "r²SCAN", "program": "our DFT code", "energy_above_hull_meV_per_atom": 34, "magnetic_order": "none"}, "notes_on_the_results": {"notes": ["The remaining notes are on the crystal's structure and ground state.", "The crystal's relaxation moved far from the starting structure."]}, "run_times": {"this_property": ["Our DFT code, r²SCAN single point with density of states (42 atoms, 36 k-points, 392-point k-mesh for the density of states): 2.0 min on 16 vCPUs (Intel Xeon)."]}}